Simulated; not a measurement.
{"formula": "SrAg2SnSe2S2", "space_group": "C2", "property": "lattice thermal conductivity", "of": {"temperature_K": 600}, "method": {"name": "the phonons' Boltzmann equation with three-phonon, four-phonon and isotope scattering, and wave-like tunnelling between branches, on forces from r²SCAN+rVV10", "program": "The DFT code, phono3py 4.13 and FourPhonon 1.3, with our own scripts for the force constants", "known_error": "In our tests near 300 K, some in PBEsol, crystals that were too anharmonic for this method or had imaginary modes came out at 0.3 to 4 times the measured value."}, "notes": ["Se and S are ordered here on sites with like surroundings, over which a real sample may mix them at random. The conductivity is the ordered model's. Scattering by disorder is left out, so the disordered alloy's may be several times lower, above all where it mixes unlike masses.", "Wavevectors q are in the reciprocal axes of the conventional cell.", "The values leave out spin–orbit coupling.", "The remaining notes are on the crystal's structure and ground state.", "r²SCAN+rVV10 puts Cu's and Ag's filled d levels too high, so such a compound's gap is typically 0.6 to 1.1 eV too narrow, and can close."], "caution": "Some of these results are doubtful; see the notes after them.", "values": {"conductivity_W_per_m_K": null}, "structure": {"cell": {"a": 10.554, "b": 7.187, "c": 7.034, "beta": 131.59}, "sites": [["Ag", "4c", 0.1876, 0, 0.1737], ["Sr", "2a", 0, 0.4975, 0], ["Sn", "2b", 0, 0.0155, 0.5], ["Se", "4c", 0.1779, 0.803, 0.4721], ["S", "4c", 0.1775, 0.2027, 0.8786]], "relaxed_in": "r²SCAN+rVV10", "starting_structure": "a calculated one from the Open Quantum Materials Database"}, "ground_state": {"method": "r²SCAN+rVV10", "program": "dft", "energy_above_hull_meV_per_atom": 25, "magnetic_order": "none"}, "notes_on_the_results": {"notes": ["The conductivity isn't settled, since in displacements as large as thermal motion's at 600 K the cubic forces are 30.8% of the harmonic ones, and we trust force constants of the lattice at rest only up to 30%. The fitted force constants give no imaginary phonon.", "Its phonons' widths are on average 19.7% of their frequencies, counting none as over 100%, where we trust this perturbation theory only up to 8%. Without four-phonon scattering, whose calculated rates are unsure once they are so high, the mean width would be 10.3%. The solution itself came to 0.36 W/(m K), as a mean over directions. That and the figures below may be far off, and count as no values. In our tests, crystals that were too anharmonic mostly came out at 0.4 to 0.9 times their measured conductivities, but CuI at 4 times. The force constants were fitted to the forces in 178 randomly displaced supercells, with Born charges found by perturbation theory with r²SCAN.", "By direction, the solution came to 0.35 W/(m K) along a, 0.33 along b and 0.47 along c, and its principal values are 0.28, 0.33 and 0.47. The lowest lies 4° from the normal to b and c.", "The heat capacity is 1.64 MJ/(m³ K). In displacements as large as classical thermal motion's, the cubic forces are 31% of the harmonic ones. The strongest bonds set that figure, which says little of a loosely held atom. Over all the modes, most of which carry little heat, the phonons' widths are on average 19.7% of their frequencies, and would be 10.3% without four-phonon scattering. Four-phonon collisions make 30% of the scattering of those that carry the heat.", "Half of the heat is carried by phonons below 27 cm⁻¹, and nine tenths below 104, in a spectrum that reaches 363 and whose widest gap runs from 267 to 335. Half is carried by free paths of over 3.6 nm, in modes that hold 0.66% of the heat capacity. Half is carried by phonons that are faster than 1.5 km/s, and half by those that live longer than 2.3 ps. These medians follow whichever modes still carry the heat, so more scattering can raise them.", "By frequency, in steps of 20 cm⁻¹ from zero, the shares of the heat are 32, 39, 12, 4, 3, 3, 0, 2 and 1%, with 4% above 180. By branch, counted from the lowest at each wavevector, the first 6 carry 22, 28, 25, 4, 3 and 1%, and the other 18 together 17%.", "These are the 8 modes with the largest shares of the heat on this mesh of 1,386 wavevectors, each with its number of equivalent wavevectors, its frequency, speed and lifetime, and their joint share: branch 3 at q = (1/7, 0, −1/11), ×2, 19 cm⁻¹, 4.0 km/s, 8.4 ps, 4.2%; branch 3 at q = (0, 0, 1/11), ×2, 22 cm⁻¹, 3.8 km/s, 6.8 ps, 3.7%; branch 2 at q = (1/7, 0, 0), ×2, 11 cm⁻¹, 1.6 km/s, 23 ps, 2.3%; branch 2 at q = (1/7, 1/9, −1/11), ×4, 12 cm⁻¹, 1.7 km/s, 11 ps, 1.8%; branch 3 at q = (1/7, 1/9, −1/11), ×4, 25 cm⁻¹, 3.5 km/s, 2.4 ps, 1.8%; branch 3 at q = (0, 1/9, 1/11), ×4, 28 cm⁻¹, 3.5 km/s, 2.4 ps, 1.8%; branch 3 at q = (0, 1/9, 0), ×2, 16 cm⁻¹, 3.1 km/s, 4.5 ps, 1.6%; branch 3 at q = (1/7, 1/9, 0), ×4, 24 cm⁻¹, 2.8 km/s, 3.4 ps, 1.6%. The modes nearest Γ also stand for the longer waves that the mesh misses, so their shares, and those of the lowest frequencies, depend on the mesh. The four-phonon rates are sampled at random, so the lifetime and share of a mode that is scattered mostly that way can be far off.", "It would be 22% higher without four-phonon scattering, the same with one isotope of each element, and the same by relaxation times. Tunnelling between modes gives 57% of it, or 0.21 W/(m K), which is left out of the shares of the heat above. Our own correction for the longest sound waves, which phono3py's mesh samples poorly, gives 6% of the conductivity. In grains of 100 nm, whose walls scatter every phonon, it is 0.35 W/(m K), or 97% as much. That includes 0.21 W/(m K) of tunnelling, which was calculated again with the walls' scattering added to the modes' widths. Of the heat in those grains, tunnelling aside, half is carried below 28 cm⁻¹ and nine tenths below 110, and the lowest three branches carry 73%. With tunnelling, the conductivity within such a grain is 0.33 W/(m K) along a, 0.32 along b and 0.45 along c. Tunnelling isn't calculated again for the mean values without four-phonon scattering and with one isotope of each element, but is held at 0.21 W/(m K).", "By the fitted force constants, the lowest optical mode at Γ is 43 cm⁻¹, with 58% of its kinetic energy on Ag, 21% on Se and 16% on Sr; and the lowest mode of the waves that double the cell, at q = (1/2, 1/2, 0), is 29 cm⁻¹, with 79% of its kinetic energy on Ag. Under 40 cm⁻¹ the fit can be off by tens of cm⁻¹, and can hide a weak instability. A mode can be low because its atoms are heavy, so these shares needn't show which atom is held most loosely.", "At 600 K its phonons are strongly damped. Heat then also shifts their frequencies, which is left out, and can change the value by a third or more.", "A separate calculation of its harmonic spectrum, by frozen waves, found no imaginary mode at its own wavevectors."]}, "run_times": {"this_property": ["Drawing of randomly displaced supercells: 2 s on 4 vCPUs (AMD EPYC).", "r²SCAN+rVV10 single point, 182 runs: from 12 s (24 atoms, 32 k-points) to 2.4 min (40 atoms, 72 k-points) on 16 vCPUs, summing to 97 min.", "r²SCAN DFPT permittivity and Born charges with their ground state (8 atoms, 108 k-points, further k-points of its own for the field's response): 72 s on 16 vCPUs (Intel Xeon).", "phono3py and FourPhonon, phonon Boltzmann transport with three-phonon scattering and randomly sampled four-phonon processes, after a fit of force constants to given forces (8 atoms, 1,386 three-phonon q-points): 5.5 min on 16 vCPUs (AMD EPYC).", "Together these used 28 vCPU-hours."]}}